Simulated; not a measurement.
{"formula": "Na4P3", "space_group": "Cmcm", "property": "Bader charges", "method": {"name": "r²SCAN, with Bader's analysis of the density", "program": "our DFT code", "known_error": "In our tests on over 100 crystals, our DFT code's and VASP's mean charges of an element differed by 0.01 e in the median, and by about 0.3 e at most, in perchlorates, where our DFT code's match a calculation with all the electrons."}, "notes": ["Sites are numbered by element in the order of the structure's list, and are given only where an element's atoms differ by 0.05 e or more.", "A Bader charge is not an oxidation state: in a salt it's usually smaller, and in an alloy it also counts how the atoms share the space.", "Our own script averages the atoms' charges, and gives any maximum of the density on a bond between two like atoms of a non-metal or metalloid to those atoms.", "Electrons between the atoms, as in an electride, count as an atom's unless the density has a maximum there."], "structure": {"cell": {"a": 4.401, "b": 10.048, "c": 13.753}, "sites": [["Na", "4a", 0, 0, 0], ["Na", "4c", 0, 0.0116, 0.25], ["Na", "8f", 0, 0.3002, 0.1074], ["P", "4c", 0, 0.7165, 0.25], ["P", "8f", 0, 0.3973, 0.6159]], "relaxed_in": "r²SCAN", "starting_structure": "a calculated one from the Open Quantum Materials Database"}, "values": {"mean_charges_e": {"Na": 0.82, "P": -1.09}, "charges_of_unlike_sites_e": {"P1": -0.68, "P2": -1.3}, "mean_basin_volumes_Å3": {"Na": 10.2, "P": 37.1}}, "ground_state": {"method": "r²SCAN", "program": "our DFT code", "energy_above_hull_meV_per_atom": 3, "magnetic_order": "none"}, "run_times": {"this_property": ["Our DFT code, r²SCAN single point with Bader charges (14 atoms, 288 k-points): 6 s on 16 vCPUs (AMD EPYC)."]}}